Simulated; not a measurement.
{"material": "amorphous SiO₂/largely crystalline HfO₂ with an oxide layer of V, at 3.6×10¹⁴ cations/cm²", "family": "thinner and thicker dipole layers between amorphous silica and largely crystalline hafnia", "design": {"dopant": "V", "codopant": null, "share": 50, "cations": 4}, "added_cations_1e14_per_cm2": {"V": 3.63}, "method": "Learned potentials made this structure. NEP89 quenched the two films, and PET-MAD relaxed them, and then, with every mass set to 25 u, melted the middle of the stack at 5000 K, held it at 3200 K for 4.5 ps, cooled it to 1400 K in 9 ps and then to 100 K, and relaxed it. r²SCAN at 500 eV (PAW, Γ point, dipole correction) then relaxed it for up to 12 steps, towards 0.12 eV/Å. Atoms tagged 0 stayed where the potentials put them, and those tagged 2 moved as one body. The undoped stacks' and crystalline oxides' values were calculated beforehand in the DFT code, with the same PAW files. A threshold shift is the vacuum step of a blank, which is the same stack with a layer of HfO₂, less this stack's. The blank's layer has as many cations as this one. What HSE06 adds to the blank is taken from a blank with eight. No cell was tested for whether bonds still join the silica to the hafnia.", "check_against_measurements": "At this dose the method failed its check. With La, Al and Y, mean shifts from the blank were 0.165 V off, where predicting no shift gives 0.166, though the three came out in the measured order. From the stack with no layer, which wasn't the check's zero, they were 0.05 V off. The measured values were interpolated or scaled from other doses, and the other elements and quantities are unchecked at this one. No measured shift was compared for V.", "limits": "There is no silicon channel, gate metal or fixed charge, and the layer was put at the interface by hand. The potentials have no explicit long-range electrostatics. PET-MAD's energies favour large dipoles more than r²SCAN's do, so it probably exaggerates differences between layers. The slab's free faces can set its gap. The melt's height is fixed by an assumed volume for each oxide, which the added thickness mostly repeats.", "note": "This is one small glass. Its step scatters from glass to glass by 0.6 to 1.2 V, depending on the layer, so only the mean of many is a prediction. A state's shares are as the DFT code divides it among the atoms, and another division would give other shares.", "zero_of_the_shifts": "The blank only adds HfO₂ to HfO₂, which should shift nothing, yet its vacuum step lies 0.21 ± 0.05 V from that of the stack with no layer, for an unknown cause. So the zero of these shifts is unsure by about that much, and those from the blank were mostly more negative than the measured ones. This layer's mean shift is negative from the blank and positive from the stack with no layer, so the calculation doesn't show which way it moves a threshold.", "threshold_shift_of_all_cells_V": {"mean": -0.183, "standard_error": 0.064, "cells": 127, "mean_from_the_stack_with_no_layer": 0.032}, "r2SCAN": {"vacuum_step_hafnia_less_silica_eV": -0.672, "slab_gap_eV": 2.623, "highest_filled_state_shares": {"Si": 0.03, "O": 0.96, "Hf": 0.01, "V": 0.01}, "lowest_empty_state_shares": {"Si": 0.0, "O": 0.25, "Hf": 0.05, "V": 0.69}, "threshold_shift_V": 0.174, "largest_force_left_eV_per_angstrom": 0.098, "dopants": {"V": {"effective_coordination_number": 3.63, "oxygen_bond_angstrom": 1.705, "share_of_its_oxygens_on_Si": 0.31, "share_of_its_oxygens_on_Hf": 0.69}}, "Si_O_Si_bridges": 44, "oxygens_on_one_Si": 9, "O_O_bonds": 0}, "structure_from_the_learned_potentials": {"cell_angstrom": [10.5, 10.5, 29.0], "elements": "Si O O Si Si Si Si O O Si Si O Si O O O O O O Si O O Si O O O O Si O Si O Si O O O O O O Si O O O Si O Si O Si Si O Si O Si Si O O Si O O O O O O O Si O Si O O O O O O O O O O Hf O O O O O O Hf Hf O Hf Hf Hf Hf O Hf O O Hf Hf Hf O O O O O O Hf Hf O O O O O O O Hf O O Hf O O O O O Hf O Hf O O O O O O O Hf O Hf O Hf Hf O O O Hf O Hf Hf V O V O O O O O V O O O V O", "tags": "11100111110010101000110110011010100010101011100001110010100110110111010111121121121111111211121121112122112111212211122121112212122112112111221111111111111111", "positions_angstrom": [[4.874, 10.012, 14.158], [4.562, 4.526, 10.578], [1.752, 6.644, 12.987], [3.596, 3.694, 6.5], [5.059, 10.08, 8.32], [7.883, 4.689, 11.912], [0.046, 3.988, 12.858], [4.604, 9.897, 12.57], [10.357, 8.163, 14.224], [1.939, 7.269, 11.511], [6.963, 6.134, 8.087], [6.933, 4.547, 8.378], [10.02, 9.365, 10.871], [4.485, 0.013, 5.11], [7.898, 6.258, 11.557], [4.47, 0.942, 7.624], [9.908, 10.36, 12.157], [0.477, 1.61, 7.767], [4.698, 9.013, 7.172], [1.615, 8.083, 6.959], [6.845, 6.01, 15.273], [10.22, 5.86, 9.205], [4.222, 6.594, 6.453], [10.382, 2.34, 12.974], [8.005, 3.759, 10.581], [10.227, 4.294, 7.109], [6.672, 10.283, 8.487], [4.64, 8.951, 11.255], [4.16, 5.354, 13.074], [5.058, 1.201, 6.107], [4.447, 2.77, 12.609], [3.952, 9.093, 5.708], [10.12, 10.39, 9.613], [4.401, 7.62, 5.172], [2.312, 8.982, 5.75], [0.42, 6.954, 6.886], [5.015, 2.556, 16.524], [8.428, 6.353, 7.385], [4.352, 3.267, 9.536], [5.656, 6.439, 7.195], [0.75, 8.335, 11.091], [4.059, 3.789, 8.048], [9.332, 1.163, 12.836], [3.216, 2.296, 10.207], [7.213, 3.247, 9.283], [4.502, 2.638, 5.656], [7.608, 0.792, 7.588], [0.862, 3.185, 7.584], [8.03, 2.126, 8.459], [7.388, 7.561, 10.778], [7.789, 1.642, 12.467], [0.84, 4.989, 9.994], [9.959, 5.845, 7.626], [2.048, 3.235, 6.484], [8.607, 8.602, 10.735], [10.395, 0.1, 8.021], [6.884, 7.141, 9.314], [1.39, 3.783, 9.011], [3.802, 5.15, 5.852], [4.534, 9.73, 9.812], [8.936, 4.377, 13.056], [8.996, 0.065, 7.158], [0.077, 4.435, 11.278], [4.909, 4.308, 12.147], [0.916, 9.347, 7.76], [7.246, 1.58, 14.022], [5.792, 2.523, 9.609], [6.064, 8.199, 11.44], [6.688, 1.162, 6.272], [1.978, 6.04, 10.426], [2.917, 7.122, 7.368], [6.441, 4.367, 12.57], [6.575, 4.371, 17.546], [1.207, 0.648, 19.742], [3.136, 8.305, 17.785], [6.785, 0.243, 23.89], [5.953, 4.238, 15.666], [1.832, 4.775, 16.865], [8.715, 6.019, 22.25], [0.135, 5.934, 18.777], [9.795, 3.624, 17.166], [9.979, 3.979, 21.509], [5.342, 7.052, 17.671], [2.629, 5.048, 14.248], [6.704, 7.694, 16.144], [6.418, 2.003, 19.101], [6.789, 5.828, 18.946], [4.728, 8.584, 19.122], [0.184, 2.298, 20.565], [5.313, 5.819, 22.76], [9.123, 7.406, 20.118], [5.594, 2.361, 21.05], [3.598, 5.249, 18.886], [3.626, 9.411, 22.718], [4.615, 1.471, 18.004], [10.353, 5.912, 20.938], [7.652, 7.597, 21.544], [3.643, 10.272, 19.681], [8.183, 1.073, 17.251], [8.722, 0.752, 14.384], [6.697, 4.821, 23.734], [8.988, 1.9, 19.523], [0.417, 7.52, 22.014], [5.545, 9.862, 22.7], [1.858, 9.827, 18.371], [6.289, 6.078, 20.919], [7.459, 2.686, 21.8], [3.832, 7.65, 20.567], [4.021, 2.482, 19.688], [2.176, 6.792, 15.436], [2.037, 2.482, 21.635], [8.361, 8.884, 16.286], [2.789, 0.554, 21.463], [6.111, 7.89, 22.87], [6.642, 8.546, 19.871], [7.379, 0.067, 19.149], [3.372, 7.984, 11.322], [6.43, 0.275, 21.083], [4.671, 4.106, 21.737], [6.013, 0.651, 14.34], [3.559, 6.551, 23.262], [2.977, 4.162, 20.463], [0.484, 4.924, 14.221], [9.436, 0.022, 16.17], [8.594, 9.277, 22.161], [9.938, 0.811, 21.605], [1.243, 3.574, 19.215], [8.95, 2.406, 23.839], [0.741, 0.952, 15.412], [1.886, 5.645, 21.228], [4.506, 1.297, 22.286], [9.73, 7.844, 18.053], [7.891, 6.98, 17.823], [8.227, 0.935, 22.721], [1.912, 3.719, 12.646], [10.261, 9.291, 20.906], [8.351, 4.062, 22.935], [9.109, 9.647, 19.065], [0.876, 8.382, 19.37], [8.224, 4.593, 19.44], [2.509, 7.678, 22.018], [1.504, 9.609, 21.766], [8.106, 3.018, 18.172], [3.34, 6.3, 17.216], [0.457, 6.809, 14.819], [5.723, 10.187, 17.993], [2.852, 2.357, 11.958], [0.376, 9.416, 17.068], [10.226, 6.687, 16.354], [2.283, 0.977, 12.461], [2.622, 2.879, 15.019], [7.204, 2.925, 14.855], [2.38, 1.305, 15.478], [4.159, 5.198, 15.736], [3.486, 0.101, 14.813], [5.422, 8.727, 14.976], [0.561, 4.505, 17.883], [2.724, 0.977, 17.243]]}, "structure_after_r2SCAN": {"cell_angstrom": [10.5, 10.5, 29.0], "elements": "Si O O Si Si Si Si O O Si Si O Si O O O O O O Si O O Si O O O O Si O Si O Si O O O O O O Si O O O Si O Si O Si Si O Si O Si Si O O Si O O O O O O O Si O Si O O O O O O O O O O Hf O O O O O O Hf Hf O Hf Hf Hf Hf O Hf O O Hf Hf Hf O O O O O O Hf Hf O O O O O O O Hf O O Hf O O O O O Hf O Hf O O O O O O O Hf O Hf O Hf Hf O O O Hf O Hf Hf V O V O O O O O V O O O V O", "tags": "11100111110010101000110110011010100010101011100001110010100110110111010111121121121111111211121121112122112111212211122121112212122112112111221111111111111111", "positions_angstrom": [[4.813, 9.922, 14.16], [4.478, 4.523, 10.594], [1.785, 6.648, 13.003], [3.596, 3.694, 6.5], [5.059, 10.08, 8.32], [7.891, 4.686, 11.88], [0.016, 3.96, 12.855], [4.538, 9.826, 12.575], [10.357, 8.183, 14.333], [1.966, 7.258, 11.519], [6.963, 6.134, 8.087], [6.933, 4.547, 8.378], [10.054, 9.367, 10.873], [4.485, 0.013, 5.11], [7.941, 6.268, 11.568], [4.47, 0.942, 7.624], [9.874, 10.338, 12.172], [0.477, 1.61, 7.767], [4.698, 9.013, 7.172], [1.615, 8.083, 6.959], [6.69, 5.887, 15.344], [10.207, 5.847, 9.207], [4.222, 6.594, 6.453], [10.359, 2.314, 12.976], [8.052, 3.761, 10.55], [10.227, 4.294, 7.109], [6.672, 10.283, 8.487], [4.66, 8.915, 11.243], [4.179, 5.289, 13.149], [5.058, 1.201, 6.107], [4.435, 2.738, 12.608], [3.952, 9.093, 5.708], [10.157, 10.405, 9.623], [4.401, 7.62, 5.172], [2.312, 8.982, 5.75], [0.42, 6.954, 6.886], [4.909, 2.412, 16.599], [8.428, 6.353, 7.385], [4.337, 3.269, 9.54], [5.656, 6.439, 7.195], [0.804, 8.367, 11.12], [4.059, 3.789, 8.048], [9.296, 1.146, 12.844], [3.213, 2.271, 10.197], [7.217, 3.25, 9.28], [4.502, 2.638, 5.656], [7.608, 0.792, 7.588], [0.862, 3.185, 7.584], [8.03, 2.126, 8.459], [7.426, 7.561, 10.773], [7.752, 1.602, 12.444], [0.828, 4.982, 9.996], [9.959, 5.845, 7.626], [2.048, 3.235, 6.484], [8.664, 8.574, 10.678], [10.395, 0.1, 8.021], [6.877, 7.117, 9.331], [1.39, 3.783, 9.011], [3.802, 5.15, 5.852], [4.541, 9.718, 9.813], [8.906, 4.335, 13.045], [8.996, 0.065, 7.158], [0.077, 4.415, 11.281], [4.892, 4.286, 12.147], [0.916, 9.347, 7.76], [7.171, 1.52, 13.984], [5.791, 2.551, 9.634], [6.124, 8.238, 11.446], [6.688, 1.162, 6.272], [1.956, 6.035, 10.431], [2.917, 7.122, 7.368], [6.435, 4.359, 12.473], [6.468, 4.237, 17.601], [1.088, 0.518, 19.809], [2.981, 8.146, 17.871], [6.638, 0.085, 23.952], [5.796, 4.112, 15.741], [1.68, 4.66, 16.932], [8.568, 5.862, 22.311], [0.009, 5.814, 18.827], [9.66, 3.484, 17.221], [9.832, 3.821, 21.57], [5.209, 6.908, 17.736], [2.577, 5.024, 14.237], [6.552, 7.572, 16.186], [6.281, 1.86, 19.158], [6.708, 5.7, 18.993], [4.593, 8.432, 19.19], [0.035, 2.139, 20.628], [5.166, 5.662, 22.821], [8.968, 7.235, 20.176], [5.441, 2.209, 21.116], [3.446, 5.072, 18.95], [3.479, 9.253, 22.779], [4.489, 1.319, 18.067], [10.2, 5.751, 21.001], [7.505, 7.44, 21.605], [3.506, 10.114, 19.739], [8.104, 0.918, 17.287], [8.674, 0.767, 14.393], [6.551, 4.663, 23.795], [8.828, 1.745, 19.593], [0.271, 7.363, 22.075], [5.398, 9.704, 22.761], [1.722, 9.696, 18.432], [6.16, 5.904, 20.966], [7.312, 2.528, 21.862], [3.702, 7.489, 20.633], [3.869, 2.311, 19.762], [2.083, 6.708, 15.51], [1.89, 2.325, 21.696], [8.202, 8.773, 16.259], [2.643, 0.397, 21.524], [5.964, 7.732, 22.931], [6.502, 8.381, 19.937], [7.251, -0.077, 19.208], [3.432, 7.893, 11.283], [6.284, 0.117, 21.144], [4.524, 3.949, 21.798], [6.011, 0.505, 14.317], [3.412, 6.393, 23.323], [2.829, 4.001, 20.539], [0.439, 4.922, 14.197], [9.311, -0.135, 16.142], [8.447, 9.119, 22.223], [9.791, 0.653, 21.666], [1.088, 3.425, 19.275], [8.803, 2.249, 23.901], [0.677, 0.761, 15.394], [1.739, 5.488, 21.289], [4.359, 1.139, 22.348], [9.606, 7.715, 18.116], [7.771, 6.874, 17.849], [8.081, 0.778, 22.782], [1.903, 3.684, 12.66], [10.113, 9.134, 20.985], [8.205, 3.904, 22.996], [8.959, 9.488, 19.158], [0.735, 8.254, 19.436], [8.133, 4.452, 19.476], [2.362, 7.52, 22.079], [1.357, 9.452, 21.827], [7.976, 2.858, 18.222], [3.205, 6.153, 17.298], [0.392, 6.772, 14.878], [5.592, 10.037, 18.054], [2.842, 2.33, 11.945], [0.205, 9.324, 17.163], [10.108, 6.601, 16.374], [2.272, 0.946, 12.425], [2.501, 2.773, 15.064], [7.022, 2.866, 14.805], [2.293, 1.189, 15.505], [4.009, 5.066, 15.802], [3.444, 0.049, 14.815], [5.296, 8.624, 14.996], [0.419, 4.367, 17.949], [2.612, 0.824, 17.278]]}, "run_times": ["melt and quench of 2 cells with the learned potential PET-MAD, 64 runs (158 atoms): 4,164 to 5,514 s each on 4 vCPUs (AMD EPYC).", "r²SCAN relaxation, 128 runs (158 atoms): 107 to 878 s each on 16 vCPUs (AMD EPYC, Intel Xeon).", "HSE06 single point, 4 runs (158 atoms): 490 to 1,251 s each on 16 vCPUs (AMD EPYC, Intel Xeon)."]}